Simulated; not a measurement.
{"formula": "Sc2FePt", "space_group": "P4/mmm", "property": "relaxed structure and formation energy", "method": {"name": "r²SCAN", "program": "our DFT code", "known_error": "On magnetic metals in our tests, it missed measured formation enthalpies by 0.08 eV per atom and volumes by 2% on average. Its competing phases and elements may have used any of our builds. Put on one zero, their energies agreed within 0.13 meV per atom in nine of ten, but about one magnetic run in fifty ended in another state."}, "notes": ["A learned potential took the relaxation's first steps, and DFT finished it. No distortion of lower symmetry was looked for, except any that an order of spins or orbitals brings, so the crystal may be unstable against one.", "The values with spin–orbit coupling rest on a further run, with no atom moved and the spins started along c. All the others leave it out. In our tests on six compounds, our DFT code and VASP differed by 0.01 eV per atom on average in the coupling's effect on the formation energy.", "The hull is built from a list of measured and predicted phases of these elements, in the same method. Most of those were relaxed by a learned potential and then loosely by DFT, which in a few left the potential's cell as it was.", "In our tests the cohesive energies of 22 transition metals missed by 0.4 eV per atom on average, and a compound carries its elements' errors in proportion.", "The states at the Fermi level are averaged over about 0.1 eV.", "The formation energy is relative to hcp Sc (ferromagnetic in r²SCAN, unlike the real metal; the moments lower that metal by about 40 meV per Sc atom), ferromagnetic bcc Fe and fcc Pt.", "r²SCAN puts the magnetic metals Cr, Fe and Co too low in energy beside many of their compounds, so one that has been made can seem unstable, most of all where that element is among its competing phases. In our tests, the formation energies of CoSb, Co₂P, Zr₂Co, HfCo₂, FeGe, FeSi and Cr₃Si lay about 0.1 to 0.2 eV per atom above measured ones, but those of Pt's alloys with Cr or Fe (CrPt₃, FePt, FePt₃ and Fe₃Pt) lay about as far below.", "r²SCAN can give a metal moments that are too large, or that the real one lacks, and can choose the wrong order."], "values": {"formation_energy_eV_per_atom": -0.645, "energy_above_hull_meV_per_atom": 141, "cohesive_energy_eV_per_atom": 5.24, "band_gap_eV": 0.0, "states_at_fermi_level_per_eV_per_atom": 0.94, "unenhanced_sommerfeld_coefficient_mJ_per_K2_per_mol_of_atoms": 2.21, "density_g_per_cm3": 8.25, "volume_Å3_per_atom": 17.15, "magnetic_order": "ferromagnetic", "kind_of_order_is_decided_in_this_method": true, "net_moment_μB_per_formula_unit": 1.35, "formation_energy_with_spin_orbit_eV_per_atom": -0.632, "band_gap_with_spin_orbit_eV": 0.0, "states_at_fermi_level_with_spin_orbit_per_eV_per_atom": 0.91, "dimensions_of_bonding": 3, "is_polar": false, "nearest_neighbours_Å": {"Sc–Fe": 2.8, "Sc–Pt": 2.83}, "neighbours": {"Sc": "4 Fe at 2.80 Å, 4 Pt at 2.83 Å and 6 Sc (4 at 3.23, 1 at 3.25 and 1 at 3.32 Å)", "Fe": "8 Sc at 2.80 Å, 4 Fe at 3.23 Å and 2 Pt at 3.28 Å", "Pt": "8 Sc at 2.83 Å, 4 Pt at 3.23 Å and 2 Fe at 3.28 Å"}, "lowest_mixture_of_other_formulas": [{"formula": "Sc2Pt", "space_group": "Pnma", "share_of_atoms": 0.359, "formation_energy_eV_per_atom": -1.047, "structure_is_from": "the Materials Project"}, {"formula": "Sc3Pt2", "space_group": "P-3m1", "share_of_atoms": 0.326, "formation_energy_eV_per_atom": -1.157, "structure_is_from": "OQMD"}, {"formula": "Sc6Fe23", "space_group": "Fm-3m", "share_of_atoms": 0.315, "formation_energy_eV_per_atom": -0.105, "structure_is_by_analogy": true}], "energy_above_that_mixture_meV_per_atom": 141}, "structure": {"cell": {"a": 3.231, "c": 6.569}, "sites": [["Sc", "2g", 0, 0, 0.247], ["Fe", "1c", 0.5, 0.5, 0], ["Pt", "1d", 0.5, 0.5, 0.5]], "relaxed_in": "r²SCAN", "before_relaxation": {"source": "a calculated one from the Alexandria database", "space_group": "P4/mmm", "cell": {"a": 3.219, "c": 6.34}, "sites": [["Sc", "2g", 0, 0, 0.2343], ["Fe", "1c", 0.5, 0.5, 0], ["Pt", "1d", 0.5, 0.5, 0.5]]}}, "notes_on_the_results": {"notes": ["Another structure of this formula, one built by analogy with a form of Sc₂NiPt, in space group Fm-3m, lies 1 meV per atom above the crystal, which counts as a tie, and its volume is about 3% smaller."]}, "run_times": {"relaxation_and_ground_state": ["The learned potential PET-OMat, first guess at the structure, which DFT may not use (4 atoms): 12 s on 4 vCPUs (AMD EPYC).", "Our DFT code, r²SCAN single point, 6 runs (spin-polarised): from 13 s (4 atoms, 128 k-points) to 1.8 min (4 atoms, 486 k-points, light settings) on 4 vCPUs (Intel Xeon), summing to 6.2 min.", "Our DFT code, r²SCAN relaxation, 2 runs (4 atoms, 512 k-points, 5 steps): 7 s and 24 s (spin-polarised) on 4 vCPUs.", "Our DFT code, r²SCAN relaxation, 4 runs: from 9 s (4 atoms, 3,150 k-points, 5 steps) to 50 s (4 atoms, 3,150 k-points, spin-polarised, 10 steps) on 16 vCPUs, summing to 91 s.", "Our DFT code, r²SCAN single point, 12 runs: from 6 s (4 atoms, 486 k-points, light settings) to 37 s (8 atoms, 800 k-points, spin-polarised) on 4 vCPUs, summing to 4.0 min.", "Our DFT code, r²SCAN single point with band energies (4 atoms, 3,150 k-points, bands at 277 k-points, spin-polarised): 24 s on 16 vCPUs (Intel Xeon).", "Our DFT code, r²SCAN single point with density of states (4 atoms, 2,000 k-points, spin-polarised): 30 s on 4 vCPUs (Intel Xeon).", "Our DFT code, r²SCAN+SOC single point with density of states (4 atoms, 2,000 k-points): 17 s on 16 vCPUs (AMD EPYC).", "Together these used 81 vCPU-minutes."]}}